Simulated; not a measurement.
{"formula": "Ca5Ta4O15", "space_group": "P-3m1", "property": "band gap", "method": {"name": "HSE06, without phonons or spin–orbit coupling, but for the values that name the coupling", "program": "dft"}, "notes": ["The change that spin–orbit coupling makes to the gap is from HSE06 made self-consistent with it."], "values": {"band_gap_eV": 4.54, "gap_type": "indirect", "valence_top_at": "A", "conduction_bottom_at": "Γ", "least_direct_gap_eV": 4.59, "least_direct_gap_at": "Γ", "band_gap_with_spin_orbit_eV": 4.43, "least_direct_gap_with_spin_orbit_eV": 4.48}, "structure": {"cell": {"a": 5.575, "c": 11.34}, "sites": [["Ca", "1a", 0, 0, 0], ["Ca", "2d", "1/3", "2/3", 0.2385], ["Ca", "2d", "1/3", "2/3", 0.5463], ["Ta", "2c", 0, 0, 0.319], ["Ta", "2d", "1/3", "2/3", 0.8951], ["O", "3e", 0.5, 0, 0], ["O", "6i", 0.1625, 0.8375, 0.8058], ["O", "6i", 0.1723, 0.8277, 0.3941]], "relaxed_in": "r²SCAN", "starting_structure": "a calculated one from the Materials Project"}, "ground_state": {"method": "r²SCAN", "program": "dft", "energy_above_hull_meV_per_atom": 90, "band_gap_eV": 3.6, "band_gap_with_spin_orbit_eV": 3.48, "magnetic_order": "none"}, "notes_on_the_results": {"notes": ["At their nearest, the two edges' k-points lie 0.28 Å⁻¹ apart.", "The remaining notes are on the crystal's structure and ground state.", "Another structure of this formula, one built by analogy with a form of Sr₅Ta₄O₁₅, in space group P-3c1, lies 88 meV per atom below the crystal."], "on_the_method": {"known_error": "In our tests on 35 oxides of early transition metals to which it gave over 4 eV, HSE06's gap was always wider than the measured one, mostly an edge of absorption, by 1.0 eV on average."}}, "run_times": {"this_property": ["HSE06 single point with band energies (24 atoms, 36 k-points, bands at 2 k-points): 28 s on 16 vCPUs (AMD EPYC).", "HSE06 single point (24 atoms, 18 k-points): 16 s on 16 vCPUs (AMD EPYC).", "HSE06+SOC single point (24 atoms, 18 k-points): 73 s on 16 vCPUs (AMD EPYC).", "Together these used 31 vCPU-minutes."]}}